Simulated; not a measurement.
{"step": "CH3CH(CH2)NC(CH3)NC(CH3)CH3* → CH3C(CH3)NC(CH3)NCH(CH2)CH2* + H*", "face": "NiAl(100)", "about": "Part of a network of reactions for the thermal atomic layer deposition of NiAl on itself. The slab was cut from the crystal at rev-vdW-DF2's lattice (a = 2.881 Å), and is 8.6 Å thick, with its lowest 57% of atoms held and Al outermost. In rev-vdW-DF2 its surface energy is 26% above that of the lowest face that was tried, (110), at chemical potentials midway between those of the film's equilibria with its two neighbouring solids. In rev-vdW-DF2's tests of this slab with Cl, CO and an adatom, a finer k-mesh than the energies' moved an energy of adsorption by up to 0.02 eV (1.4%), a wider cell (where the site was the same) by 0.007 eV (0.4%), and more held layers by 0.03 eV (1.9%), where the percentages are of those energies' mean size.", "method": "Plane-wave PAW DFT in our DFT code. rev-vdW-DF2 made the structures and vibrations, from starts that learned potentials proposed, and r²SCAN+rVV10, optB88-vdW and RPBE are single points on those structures. optB88-vdW is close kin to rev-vdW-DF2, so their agreement shows little, and RPBE has no dispersion, so it binds large fragments too weakly. A star marks what is adsorbed. Each fragment is alone in its cell on a clean face, where a film that grows is crowded and rough. Energies are electronic, with no zero-point energy unless they say so. The slab is Al72Ni54, with its lowest 72 atoms held, in a cell of 1.49 nm² by 27.5 Å, with a dipole correction. Its k-mesh is 2×2 shifted for structures and 3×3 shifted for energies, which are extrapolated from a Gaussian smearing of 0.2 eV. Each energy had a search for lower electronic states. rev-vdW-DF2's also tested for a magnet, and the other methods have spin only where it found one. Wavenumbers are with the slab held still, so by the reduced mass the stretch of a bond to one of its atoms is too low, by up to about half where that atom is much the lighter. Reactants and products are each at their lowest found, and apart, from runs that aren't among those timed here. Atoms count as bonded within 1.22 times the sum of their covalent radii plus 0.1 Å, and hollows of different stacking aren't told apart.", "search": "The learned potential PET-MAD began 18 scans and 40 guesses with the bonds half made, and refined the lowest, which it also tried at 24 other places. Another learned potential climbed from 32 copies of the lowest tops. DFT tried 1 of the lowest paths, and a lower one may exist. Moves between sites and conformers are taken to be faster than the step. One calculator jumped between all these structures, which is the likely cause of any warning on its trajectory's energy.", "known_errors": ["Against 15 barriers of small molecules on Ru, Rh, Ir and NiAl, derived from measurements (three are those of functionals that match molecular beams, one of them RPBE), the mean absolute error was 0.41 eV (46% of the mean size) in rev-vdW-DF2, 0.50 (55%) in r²SCAN+rVV10, 0.35 (39%) in optB88-vdW and 0.16 (18%) in RPBE. On average rev-vdW-DF2 put the 7 from the gas 0.56 eV (77%) too low, the 5 splittings on the surface 0.29 eV (31%) too low and the 3 recombinations 0.28 eV (22%) too high. In rev-vdW-DF2, 29 differences between them of over 0.2 eV (0.87 on average) were 58% off, and 86% had the right sign. So rev-vdW-DF2 missed our pass mark (0.2 eV and 25%, with differences under 50% off and 85% right in sign). RPBE met it. Trends between faces are barely tested. No measured case had a halogen, a precursor or a large ligand, or was on Mo or a silicide.", "A random 162 steps were searched again on PET-MAD alone, about three times as hard and from another seed. In rev-vdW-DF2 its top was over 0.1 eV lower (about 14% of a typical barrier) in 24, and that much higher in 11. Only 10 of the lower ones were converged saddles that lead to the products, and those were at most 0.5 eV lower.", "As a test of the program alone, VASP made r²SCAN+rVV10 single points on the same structures for 1099 steps of smaller fragments without spin. Its barriers differed from our DFT code's by a mean 0.004 eV (0.6% of their mean size), and by at most 0.03."], "outcome": "The top is a saddle that was converged on DFT's forces, with a negative curvature along its mode. DFT relaxations from its two sides gave the structures before and after it. Those could stop at 0.05 eV/Å, so either may be a shelf and no true minimum.", "top_above_the_reactants_eV": {"rev-vdW-DF2": 1.14, "r²SCAN+rVV10": 1.18, "optB88-vdW": 1.2, "RPBE": 1.33, "range": "0.19 eV, 16% of their mean size (0.06 eV without RPBE)"}, "reaction_energy_eV": {"rev-vdW-DF2": -0.55, "r²SCAN+rVV10": -0.61, "optB88-vdW": -0.6, "RPBE": -0.39, "range": "0.22 eV, 41% of their mean size (0.06 eV without RPBE)", "signs": "agree"}, "rates": {"about": "By transition-state theory, at kT/h over the highest in free energy of the top and the two sides, with no tunnelling, diffusion or count of equivalent paths. Where two fragments meet, a constant is per site, and is to be multiplied by both coverages. The adsorbate's atoms vibrate harmonically on a rigid slab, with imaginary modes and those under 50 cm⁻¹ raised to that, which understates the entropy of what is loosely bound.", "°C": [200, 300, 400], "forward": {"rev-vdW-DF2_zero_point_change_to_the_top_eV": -0.19, "rev-vdW-DF2_prefactor_over_the_top_at_300_°C_per_s": "2.0e+12", "log10_rate_constant_per_s": {"rev-vdW-DF2": [2.2, 4.0, 5.3], "r²SCAN+rVV10": [1.8, 3.7, 5.0], "optB88-vdW": [1.6, 3.5, 4.8], "RPBE": [0.1, 2.3, 3.8], "range": [2.1, 1.7, 1.5], "range_without_RPBE": [0.6, 0.5, 0.5]}}, "backward": {"rev-vdW-DF2_zero_point_change_to_the_top_eV": -0.04, "rev-vdW-DF2_prefactor_over_the_top_at_300_°C_per_s": "4.8e+12", "log10_rate_constant_per_s": {"rev-vdW-DF2": [-4.9, -1.8, 0.3], "r²SCAN+rVV10": [-5.9, -2.6, -0.3], "optB88-vdW": [-6.1, -2.8, -0.5], "RPBE": [-5.2, -2.1, 0.1], "range": [1.2, 1.0, 0.8], "range_without_RPBE": [1.2, 1.0, 0.8]}}}, "in_rev-vdW-DF2": {"apart": {"CH3CH(CH2)NC(CH3)NC(CH3)CH3*": "C to 1 Al (×2); N to 1 Al (×2)", "CH3C(CH3)NC(CH3)NCH(CH2)CH2*": "C to 1 Al (×3); N to 1 Al (×2)", "H*": "H to 1 Al"}, "along_the_path": {"before": {"eV_against_the_top_on_the_structures_mesh": -1.05, "parting_C6–H7_Å": 1.1, "bonded": "C to 1 Al (×2); N to 1 Al (×2)"}, "top": {"eV_against_the_top_on_the_structures_mesh": 0.0, "parting_C6–H7_Å": 1.45, "bonded": "C to 1 Al (×3); H to 2 Al; N to 1 Al (×2)"}, "after": {"eV_against_the_top_on_the_structures_mesh": -1.43, "parting_C6–H7_Å": 2.94, "bonded": "C to 1 Al (×3); H to 1 Al; N to 1 Al (×2)"}}, "at_the_top": {"bonds_to_the_slab_Å": {"C1–Al(s)": [2.04], "C6–Al(s)": [2.28], "H7–Al(s)": [1.89, 1.92], "N10–Al(s)": [1.93], "N16–Al(s)": [1.94], "C17–Al(s)": [2.1]}, "own_bonds_Å": {"C1–C4": 1.55, "C4–C6": 1.55, "C4–N10": 1.48, "N10–C11": 1.33, "C11–C12": 1.51, "C11–N16": 1.35, "N16–C17": 1.51, "C17–C18": 1.53, "C17–C22": 1.52}, "bader_charge_e": -3.08, "bader_charges_e": {"C1": -0.62, "C4": 0.35, "C6": -0.42, "N10": -1.38, "C11": 1.01, "C12": 0.01, "N16": -1.36, "C17": -0.25, "C18": 0.01, "C22": 0.01}, "work_function_eV": {"clean": 4.24, "with_it": 3.6}, "largest_move_of_a_slab_atom_Å": 0.18, "wavenumbers_cm-1": "1318i 81 92 117 168 186 205 213 220 240 248 270 274 308 325 355 373 412 423 450 493 535 548 592 631 645 673 775 796 859 885 907 912 944 973 989 1008 1022 1044 1079 1096 1101 1122 1131 1165 1241 1259 1313 1335 1339 1355 1359 1375 1400 1403 1417 1420 1424 1436 1451 1467 2803 2878 2881 2893 2930 2932 2936 2944 2947 2962 2963 2968 2995 3081", "structure_Å": "C1 0.00 0.00 2.11; H2 0.48 -0.84 2.65; H3 -1.04 0.06 2.48; C4 0.78 1.28 2.51; H5 0.93 1.28 3.60; C6 0.12 2.65 2.19; H7 -0.94 2.26 1.28; H8 0.90 3.44 2.29; H9 -0.65 2.89 2.93; N10 2.10 1.20 1.85; C11 3.18 0.78 2.50; C12 3.21 0.69 4.00; H13 2.94 1.65 4.49; H14 4.19 0.37 4.35; H15 2.48 -0.07 4.33; N16 4.26 0.39 1.78; C17 5.61 1.00 2.08; C18 5.53 2.31 2.88; H19 6.49 2.85 2.80; H20 4.75 2.99 2.49; H21 5.34 2.16 3.96; C22 6.54 0.03 2.80; H23 6.22 -0.15 3.84; H24 7.57 0.43 2.83; H25 6.58 -0.95 2.30; Al(s) 0.02 -0.49 0.13; Al(s) -0.04 3.38 0.04; Al(s) -2.09 1.49 -0.05; Al(s) 2.11 1.49 -0.06; Al(s) 4.11 -0.47 0.05; Al(s) 6.16 1.49 0.12"}}, "notes": ["Whatever has over nine atoms other than H is in a wider cell than the rest. Each energy is taken against its own cell's clean slab."], "run_times": ["a search for a fragment's poses with the learned potential PET-MAD (151 atoms): 1,767 s on 16 vCPUs (Intel Xeon).", "a search for a step's saddles with the learned potential PET-MAD (151 atoms): 1,570 s on 16 vCPUs (AMD EPYC).", "rev-vdW-DF2 search for a saddle and its ends in our DFT code, with the learned potential PET-MAD choosing the steps (151 atoms): 1,614 s on 16 vCPUs (Intel Xeon).", "rev-vdW-DF2 relaxation of a slab in our DFT code (126 atoms): 69 s on 16 vCPUs (Intel Xeon).", "rev-vdW-DF2 single point on a slab in our DFT code, with a search for lower electronic states, 3 runs (126 to 151 atoms): 41 to 1,238 s each on 16 vCPUs (AMD EPYC, Intel Xeon).", "r²SCAN+rVV10 single point on a slab in our DFT code, with a search for lower electronic states, 2 runs (126 to 151 atoms): 311 to 670 s each on 16 vCPUs (Intel Xeon).", "optB88-vdW single point on a slab in our DFT code, with a search for lower electronic states, 2 runs (126 to 151 atoms): 242 to 259 s each on 16 vCPUs (Intel Xeon).", "RPBE single point on a slab in our DFT code, with a search for lower electronic states, 2 runs (126 to 151 atoms): 143 to 196 s each on 16 vCPUs (Intel Xeon).", "searches for saddles and their ends with a learned potential, and not DFT (151 atoms): 12 s on one shared H100.", "rev-vdW-DF2 force constants of an adsorbate by finite differences in our DFT code, 5 runs (151 atoms): 718 to 3,338 s each on 16 vCPUs (AMD EPYC, Intel Xeon)."]}